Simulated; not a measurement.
{"formula": "Y2MgHfN", "space_group": "P4/mmm", "property": "plasma frequency and Fermi velocity", "method": {"name": "r²SCAN", "program": "The DFT code and BoltzTraP2 26.3.1", "known_error": "In our tests on 28 metals, its plasma frequencies missed the measured ones by 13% in the median and were mostly too high, most of all in the magnets Fe and FeSn, at 1.7 and 2.6 times the measured."}, "notes": ["BoltzTraP2 interpolated the bands from 448 irreducible k-points. The sums over the Fermi surface are at 300 K, without spin–orbit coupling. The plasma frequency is Drude's, unscreened. All electrons are taken to have one mean free path λ, which isn't calculated. Correlations that make electrons heavier are left out."], "structure": {"cell": {"a": 4.922, "c": 4.39}, "sites": [["Y", "2e", 0, 0.5, 0.5], ["Mg", "1a", 0, 0, 0], ["Hf", "1c", 0.5, 0.5, 0], ["N", "1d", 0.5, 0.5, 0.5]], "relaxed_in": "r²SCAN", "starting_structure": "a calculated one from the Alexandria database"}, "values": {"plasma_frequency_eV": 3.4, "rms_fermi_velocity_1e5_m_per_s": 3.41, "resistivity_times_mean_free_path_1e-16_ohm_m2": 15.3, "lowest_plasma_frequency_eV": 3.35, "highest_plasma_frequency_eV": 3.43, "resistivity_times_mean_free_path_along_best_axis_1e-16_ohm_m2": 15.1, "resistivity_times_mean_free_path_along_worst_axis_1e-16_ohm_m2": 15.8}, "ground_state": {"method": "r²SCAN", "program": "dft", "energy_above_hull_meV_per_atom": 105, "magnetic_order": "none"}, "notes_on_the_results": {"notes": ["The plasma frequency is 3.43 eV in the ab plane and 3.35 along c, with a root mean square of 3.40. On their own k-mesh, these sums have 0.81 states per eV and atom at the Fermi level.", "The resistivity times λ is 15.1 × 10⁻¹⁶ Ω m² in the ab plane and 15.8 along c, with a harmonic mean of 15.3."]}, "run_times": {"this_property": ["r²SCAN single point with band energies, 4 runs (5 atoms, 384 k-points): from 10 s to 16 s (both of those: bands at 320 k-points) on 4 vCPUs, summing to 49 s.", "r²SCAN single point with band energies (5 atoms, 384 k-points, bands at 448 k-points): 9 s on 16 vCPUs (Intel Xeon).", "BoltzTraP2, band interpolation and Boltzmann transport, 3 runs (5 atoms, 4 bands): from 3 s (80 irreducible k-points) to 5 s (448 irreducible k-points) on 4 vCPUs (Intel Xeon), summing to 11 s.", "Together these used 6.4 vCPU-minutes."]}}